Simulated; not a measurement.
{"formula": "InGaTe3", "space_group": "P2_1/c", "property": "effective masses", "method": {"name": "r²SCAN+rVV10 without spin–orbit coupling or phonons, as the bare bands' conductivity masses, averaged over each edge's carriers at 300 K", "program": "The DFT code and BoltzTraP2 26.3.1", "known_error": "In our tests against HSE06 with spin–orbit coupling, r²SCAN's mean masses were 8% off for the electrons of 12 semiconductors and 13% off for the holes of nine, which were mostly too light."}, "notes": ["A carrier's mass is the harmonic mean over directions.", "The distance to the next band is the least at one k-point, among the states within 0.1 eV of the edge.", "Spin–orbit coupling on its heavy atoms can change the masses markedly.", "Coordinates of k are in the reciprocal axes of the conventional cell.", "The remaining notes are on the crystal's structure and ground state.", "Without spin–orbit coupling, a narrow gap in r²SCAN+rVV10 of a compound of Sb, Te, Hg or Tl can be too wide as well as too narrow.", "With spin–orbit coupling a gap in r²SCAN+rVV10 is usually too narrow, so it needn't be nearer the real one than the gap without."], "caution": "The crystal's structure or ground state is in some doubt; see the notes after the results.", "structure": {"cell": {"a": 7.442, "b": 8.092, "c": 13.359, "beta": 123.35}, "sites": [["In", "4e", 0.076, 0.246, 0.499], ["Ga", "4e", 0.2839, 0.536, 0.8562], ["Te", "4e", 0.0988, 0.0455, 0.6795], ["Te", "4e", 0.2782, 0.551, 0.6602], ["Te", "4e", 0.4425, 0.2477, 0.4792]], "relaxed_in": "r²SCAN+rVV10", "starting_structure": "a calculated one from the Alexandria database"}, "values": {"electron_mass_mₑ": 0.55, "electron_masses_by_direction_mₑ": {"at 12° from a": 0.39, "at 12° from the normal to the ab plane": 0.64, "along b": 0.77}, "electron_density_of_states_mass_mₑ": 0.76, "effective_density_of_conduction_states_at_300_K_per_cm3": 1.7e+19, "conduction_bottom_at": "Γ", "distance_to_the_next_conduction_band_eV": 0.48, "hole_mass_mₑ": 0.72, "hole_masses_by_direction_mₑ": {"at 9° from the normal to the bc plane": 0.36, "at 9° from c": 1.4, "along b": 1.5}, "hole_density_of_states_mass_mₑ": 1.5, "effective_density_of_valence_states_at_300_K_per_cm3": 4.8e+19, "valence_top_at": "near k = (0, 0.14, 0)", "distance_to_the_next_valence_band_eV": 0.0}, "ground_state": {"method": "r²SCAN+rVV10", "program": "dft", "energy_above_hull_meV_per_atom": 37, "magnetic_order": "none"}, "notes_on_the_results": {"notes": ["The remaining notes are on the crystal's structure and ground state.", "The ground state's band edges weren't searched for again with spin–orbit coupling, so its gap with that may be too wide."]}, "run_times": {"this_property": ["r²SCAN+rVV10 single point with band energies, 7 runs (20 atoms, 36 k-points): from 17 s (bands at 1 k-point) to 86 s (bands at 320 k-points) on 16 vCPUs, summing to 6.2 min.", "BoltzTraP2, band interpolation and Boltzmann transport (20 atoms, 8 bands, 735 irreducible k-points): 17 s on 4 vCPUs (Intel Xeon).", "Together these used 1.7 vCPU-hours."]}}